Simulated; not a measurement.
{"formula": "C14H12Ag2N8S2", "space_group": "Aea2", "property": "band gap", "method": {"name": "HSE06, without phonons or spin–orbit coupling, but for the values that name the coupling", "program": "dft", "known_error": "In our tests on 80 compounds of Cu or Ag, HSE06 missed the measured gap by 0.35 eV on average, and was usually too narrow."}, "notes": ["Coordinates of k are in the reciprocal axes of the conventional cell."], "structure": {"cell": {"a": 12.312, "b": 21.128, "c": 6.595}, "sites": [["Ag", "8b", 0.2194, 0.2375, -0.0183], ["C", "8b", 0.0303, 0.2167, 0.3424], ["C", "8b", 0.0992, 0.4238, 0.6109], ["C", "8b", 0.1241, 0.3623, 0.553], ["C", "8b", 0.1347, 0.496, 0.1491], ["C", "8b", 0.1598, 0.059, 0.7381], ["C", "8b", 0.1953, 0.3853, 0.078], ["C", "8b", 0.2208, 0.4485, 0.1238], ["N", "8b", 0.0396, 0.4782, 0.0889], ["N", "8b", 0.0504, 0.2548, 0.8632], ["N", "8b", 0.1759, 0.4669, 0.6461], ["N", "8b", 0.2277, 0.3428, 0.5415], ["H", "8b", 0.0153, 0.4383, 0.631], ["H", "8b", 0.0614, 0.3282, 0.5173], ["H", "8b", 0.1096, 0.0952, 0.6666], ["H", "8b", 0.1115, 0.3696, 0.0712], ["H", "8b", 0.1421, 0.059, 0.9008], ["H", "8b", 0.2457, 0.0695, 0.7204], ["S", "8b", 0.1403, 0.1741, 0.3028]], "relaxed_in": "r²SCAN+rVV10", "starting_structure": "a measured one from the Crystallography Open Database"}, "values": {"band_gap_eV": 2.55, "gap_type": "direct", "valence_top_at": "zone-boundary point k = (0, 1, 0)", "conduction_bottom_at": "zone-boundary point k = (0, 1, 0)", "least_direct_gap_eV": 2.55, "band_gap_with_spin_orbit_eV": 2.54}, "ground_state": {"method": "r²SCAN+rVV10", "program": "dft", "energy_above_hull_meV_per_atom": 279, "band_gap_eV": 1.65, "magnetic_order": "none"}, "notes_on_the_results": {"notes": ["The valence bands are as high at Γ, to within 0.01 eV.", "The gap with spin–orbit coupling is HSE06's, less the 0.01 eV that the coupling takes from the gap in r²SCAN on this structure.", "The remaining notes are on the crystal's structure and ground state.", "Its volume ends 8% smaller and its cell's c ends 6% shorter than in the measured structure from which it began."]}, "run_times": {"this_property": ["HSE06 single point with band energies (76 atoms, 12 k-points, bands at 3 k-points): 47 s on 32 vCPUs (AMD EPYC).", "r²SCAN single point, 2 runs (76 atoms): 12 s (12 k-points) and 24 s (48 k-points) on 16 vCPUs (AMD EPYC).", "r²SCAN single point with band energies, 2 runs (76 atoms, 12 k-points): 19 s (bands at 9 k-points) and 30 s (bands at 35 k-points) on 16 vCPUs (AMD EPYC).", "r²SCAN+SOC single point with band energies (76 atoms, 12 k-points, with a search for the band edges over many further k-points): 4.1 min on 16 vCPUs (AMD EPYC).", "Together these used 1.9 vCPU-hours.", "Of these, the runs added for a study of the band edges with spin–orbit coupling (methods run: r²SCAN, r²SCAN+SOC) used 88 vCPU-minutes.", "A calculation may also rest on runs that weren't added for it."]}}